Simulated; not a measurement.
{"material": "C2/m NbAs₂(10-1) on Fm-3m NdSb(100)", "family": "joints between two conductors", "design": {"substrate": "NdSb", "film": "NbAs2", "fit": 1}, "method": "One abrupt interface between two stoichiometric slabs in vacuum, at 0 K, with the film strained to the substrate. Indices are on the axes of each space group's standard setting. Each crystal was relaxed beforehand in r²SCAN+rVV10 in VASP. The learned potential PET-MAD ranked its faces and endings, and with D3 chose the arrangement, and but for magnetic metals and some other magnets set the film's thinning and inner displacements and each slab's far face, which DFT holds as they are. r²SCAN+rVV10 in our DFT code (PAW, 480 eV, dipole correction) relaxed up to 6 Å on each side of the interface, and the same atoms of each slab alone, for up to three pairs of endings. The values are those of the pair with the highest work of separation less the cost of its two cuts, which is the potential's less what the bare slabs gain in DFT.", "check_against_measurements": {"summary": "The works were compared with published values for 30 pairs. The 6 pairs of solid elements, whose values rest on estimated surface energies, were 0.27 J/m² off (root mean square), but the 24 of a metal on a carbide, nitride or boride, mostly measured as liquid drops and then raised by 28% (the median by which the solid metals' calculated surface energies exceed their liquids' measured surface tensions), were 1.3 J/m² too high on average, and their differences hardly beat predicting none (1.15 against 1.26 J/m²). The work functions of 41 faces, nearly all of elements, were 0.31 eV off, and 0.11 eV too low on average. Works between other compounds, and the distance, are unchecked. About a fifth of the library was added after this comparison: most of its magnets, ordered alloys and semimetals, every crystal of over 24 atoms, and those with Pr, Nd or a noble gas.", "properties": {"work of separation": {"bar": "missed, with an error in a change of 1.18 J/m², against a bar of 0.45 and 1.44 for predicting no change", "least_change_taken_as_resolved": "1.45 J/m²"}, "contact potential": {"bar": "missed, with an error in a change of 0.41 eV, against a bar of 0.30 and 0.82 for predicting no change", "least_change_taken_as_resolved": "0.45 eV"}}}, "warnings": ["The 4f electrons of Nd are held in the core, as for a trivalent atom, by pslibrary's PAW files with an added f projector that was set by agreement with VASP.", "Nothing tests how far the two crystals would react in time, or whether this interface could be grown. Other faces, endings or oxygen contents can give very different values."], "caution": "Some of these results are doubtful; see the notes after them.", "substrate": {"formula": "NdSb", "space_group": "Fm-3m", "lattice_lengths_A": [6.386, 6.386, 6.386], "face": "(100)", "cells_in_the_ending": 1, "outer_planes_before_relaxing": "NdSb, NdSb at 3.2 Å", "on_the_relaxed_bare_face": "each element's outermost atom lies at a depth of 0.0 Å for Sb and 0.2 Å for Nd", "bare_work_function_eV": 3.98}, "film": {"formula": "NbAs2", "space_group": "C2/m", "lattice_lengths_A": [9.362, 3.405, 7.82], "face": "(10-1)", "cells_in_the_ending": 1, "outer_planes_before_relaxing": "As, As at 0.6 Å, Nb at 1.2 Å, Nb at 1.7 Å", "on_the_relaxed_bare_face": "each element's outermost atom lies at a depth of 0.0 Å for As and 1.1 Å for Nb", "note": "The lattice lengths are the unstrained crystal's, and the bare levels the strained film's.", "bare_work_function_eV": 5.02}, "fit": "4 cells of NbAs₂(10-1) on 6 of NdSb(100), with [101] along [011], in 122.4 Å² and 144 atoms; the film is strained by +3.1% and −0.5% in the plane and −0.6% along its normal", "values": {"work_of_separation_J_per_m2": 0.93, "shortest_distance_across_A": 2.88, "contact_potential_eV": 1.05}, "standard_errors": {}, "definitions": {"work_of_separation_J_per_m2": "The energy to part the interface into two relaxed slabs, with the film still strained.", "shortest_distance_across_A": "The shortest distance between an atom of the substrate and one of the film.", "contact_potential_eV": "The film's work function less the substrate's, on the bare faces that join."}, "search": ["the learned potential PET-MAD, with D3's dispersion, relaxed 32 placings, and has a work of separation of 1.15 J/m² for this one", "NdSb ends, before relaxing and in one cell of its face, in NdSb, NdSb at 3.2 Å", "NbAs₂ ends, before relaxing and in one cell of its face, in As, As at 0.6 Å, Nb at 1.2 Å, Nb at 1.7 Å", "the potential has no spin, and was given La in place of Nd"], "other_endings": [], "bonding": "shortest distance across 2.88 Å (As–Sb, the film's atom first); contacts within 1.17 times their covalent radii and 0.7 Å of both atoms' shortest: As–Sb 0.8 per nm² at 2.88 Å, As–Nd 8.2 per nm² at 2.89–3.57 Å, Nb–Sb 1.6 per nm² at 3.49–3.52 Å", "structure": {"cell_A": [[9.032, 0.0, 0.0], [0.0, 13.548, 0.0], [0.0, 0.0, 40.32]], "symbols": "Nd Sb Nd Sb Nd Sb Nd Sb Nd Sb Nd Sb Nd Sb Nd Sb Nd Sb Nd Sb Nd Sb Nd Sb Nd Sb Nd Sb Nd Sb Nd Sb Nd Sb Nd Sb Nd Sb Nd Sb Nd Sb Nd Sb Nd Sb Nd Sb As As Nb Nb As As As As Nb Nb As As As As Nb Nb As As As As Nb Nb As As As As Nb Nb As As As As Nb Nb As As As As Nb Nb As As As As Nb Nb As As As As Nb Nb As As As As Nb Nb As As As As Nb Nb As As As As Nb Nb As As As As Nb Nb As As As As Nb Nb As As As As Nb Nb As As As As Nb Nb As As", "substrate_atoms": 48, "positions_from_the_learned_potential_A": [[2.26, 2.28, 7.45], [9.03, 0.02, 7.3], [9.03, 0.01, 10.61], [2.25, 2.27, 10.63], [2.28, 2.26, 13.88], [9.03, 13.55, 13.86], [0.02, 0.02, 17.14], [2.22, 2.25, 17.06], [2.26, 6.79, 7.45], [9.03, 4.53, 7.3], [9.03, 4.53, 10.61], [2.25, 6.79, 10.63], [2.28, 6.76, 13.9], [9.03, 4.52, 13.86], [0.03, 4.47, 17.13], [2.23, 6.75, 17.15], [2.26, 11.31, 7.45], [9.03, 9.05, 7.3], [9.03, 9.04, 10.61], [2.25, 11.3, 10.63], [2.28, 11.31, 13.9], [9.02, 9.03, 13.79], [0.09, 9.02, 16.97], [2.23, 11.29, 17.15], [6.77, 2.28, 7.45], [4.51, 0.02, 7.3], [4.52, 0.01, 10.61], [6.77, 2.27, 10.63], [6.78, 2.26, 13.85], [4.53, 0.01, 13.92], [4.44, 0.03, 17.37], [6.76, 2.25, 17.08], [6.77, 6.79, 7.45], [4.51, 4.53, 7.3], [4.52, 4.53, 10.61], [6.77, 6.79, 10.63], [6.77, 6.76, 13.92], [4.53, 4.51, 13.91], [4.44, 4.47, 17.37], [6.73, 6.78, 17.17], [6.77, 11.31, 7.45], [4.51, 9.05, 7.3], [4.52, 9.04, 10.61], [6.77, 11.3, 10.63], [6.77, 11.3, 13.92], [4.52, 9.03, 13.85], [4.49, 9.02, 17.16], [6.73, 11.26, 17.16], [7.4, 0.53, 33.02], [2.06, 3.91, 32.52], [0.15, 2.22, 31.9], [6.12, 2.22, 31.4], [4.03, 0.53, 31.07], [7.84, 3.91, 30.21], [1.42, 2.22, 29.56], [5.23, 2.22, 28.91], [3.2, 3.91, 28.43], [0.11, 0.53, 27.85], [7.11, 2.23, 27.33], [1.9, 2.22, 26.69], [4.44, 0.52, 25.97], [8.26, 3.89, 25.32], [6.23, 2.21, 24.8], [3.14, 2.21, 24.2], [1.12, 0.52, 23.74], [4.91, 3.9, 23.08], [7.54, 2.21, 22.46], [2.33, 2.21, 21.48], [0.22, 3.91, 21.27], [6.23, 0.53, 20.78], [4.35, 2.21, 19.93], [8.05, 2.22, 19.58], [7.4, 3.91, 33.02], [2.06, 7.3, 32.52], [0.15, 5.61, 31.9], [6.12, 5.61, 31.4], [4.03, 3.91, 31.07], [7.84, 7.3, 30.21], [1.42, 5.61, 29.56], [5.23, 5.6, 28.91], [3.2, 7.3, 28.43], [0.11, 3.91, 27.85], [7.11, 5.62, 27.33], [1.9, 5.61, 26.69], [4.44, 3.91, 25.97], [8.26, 7.27, 25.32], [6.23, 5.6, 24.8], [3.14, 5.6, 24.22], [1.12, 3.9, 23.75], [4.94, 7.29, 23.07], [7.5, 5.62, 22.45], [2.29, 5.6, 21.6], [0.2, 7.28, 21.27], [6.22, 3.9, 20.78], [4.28, 5.59, 20.13], [7.93, 5.62, 19.62], [7.4, 7.3, 33.02], [2.06, 10.69, 32.52], [0.15, 8.99, 31.9], [6.12, 8.99, 31.4], [4.03, 7.3, 31.07], [7.84, 10.69, 30.21], [1.42, 8.99, 29.56], [5.23, 8.99, 28.91], [3.2, 10.69, 28.43], [0.11, 7.3, 27.85], [7.11, 9.0, 27.33], [1.9, 8.99, 26.69], [4.44, 7.29, 25.97], [8.26, 10.66, 25.32], [6.23, 8.99, 24.8], [3.15, 8.98, 24.22], [1.11, 7.29, 23.76], [4.93, 10.68, 23.07], [7.46, 8.99, 22.43], [2.27, 8.98, 21.62], [0.2, 10.69, 21.28], [6.17, 7.3, 20.67], [4.24, 8.99, 20.09], [8.04, 8.99, 19.65], [7.4, 10.69, 33.02], [2.06, 0.53, 32.52], [0.15, 12.38, 31.9], [6.12, 12.38, 31.4], [4.03, 10.69, 31.07], [7.84, 0.53, 30.21], [1.42, 12.38, 29.56], [5.23, 12.38, 28.91], [3.2, 0.53, 28.43], [0.11, 10.69, 27.85], [7.11, 12.39, 27.33], [1.9, 12.38, 26.69], [4.44, 10.68, 25.97], [8.26, 0.5, 25.32], [6.23, 12.37, 24.8], [3.14, 12.37, 24.22], [1.12, 10.67, 23.76], [4.9, 0.52, 23.08], [7.5, 12.36, 22.45], [2.3, 12.37, 21.59], [0.22, 0.52, 21.27], [6.17, 10.67, 20.68], [4.29, 12.38, 20.12], [7.94, 12.35, 19.62]], "relaxed_positions_A": [[2.26, 2.28, 7.45], [9.03, 0.02, 7.3], [9.03, 0.01, 10.61], [2.25, 2.27, 10.63], [2.24, 2.27, 13.82], [8.98, 13.56, 13.78], [-0.08, 0.05, 16.92], [2.12, 2.28, 17.02], [2.26, 6.79, 7.45], [9.03, 4.53, 7.3], [9.03, 4.53, 10.61], [2.25, 6.79, 10.63], [2.24, 6.78, 13.84], [8.98, 4.54, 13.76], [-0.05, 4.52, 16.88], [2.15, 6.79, 17.1], [2.26, 11.31, 7.45], [9.03, 9.05, 7.3], [9.03, 9.04, 10.61], [2.25, 11.3, 10.63], [2.24, 11.32, 13.84], [8.99, 9.05, 13.7], [0.04, 9.05, 16.77], [2.15, 11.32, 17.1], [6.77, 2.28, 7.45], [4.51, 0.02, 7.3], [4.52, 0.01, 10.61], [6.77, 2.27, 10.63], [6.74, 2.27, 13.77], [4.49, 0.02, 13.86], [4.34, 0.06, 17.19], [6.66, 2.3, 16.97], [6.77, 6.79, 7.45], [4.51, 4.53, 7.3], [4.52, 4.53, 10.61], [6.77, 6.79, 10.63], [6.73, 6.79, 13.83], [4.49, 4.53, 13.85], [4.35, 4.5, 17.14], [6.66, 6.84, 17.06], [6.77, 11.31, 7.45], [4.51, 9.05, 7.3], [4.52, 9.04, 10.61], [6.77, 11.3, 10.63], [6.73, 11.31, 13.83], [4.47, 9.05, 13.79], [4.4, 9.05, 17.01], [6.66, 11.25, 17.06], [7.46, 0.51, 32.88], [2.12, 3.9, 32.37], [0.22, 2.2, 31.75], [6.18, 2.2, 31.26], [4.09, 0.51, 30.92], [7.91, 3.9, 30.07], [1.49, 2.2, 29.41], [5.3, 2.2, 28.76], [3.27, 3.9, 28.28], [0.18, 0.51, 27.71], [7.17, 2.21, 27.19], [1.96, 2.2, 26.54], [4.51, 0.5, 25.82], [8.33, 3.87, 25.18], [6.3, 2.2, 24.65], [3.23, 2.2, 24.05], [1.2, 0.51, 23.61], [5.04, 3.89, 22.93], [7.59, 2.2, 22.28], [2.44, 2.19, 21.37], [0.33, 3.89, 21.13], [6.33, 0.51, 20.59], [4.42, 2.18, 19.78], [8.14, 2.18, 19.45], [7.46, 3.9, 32.88], [2.12, 7.28, 32.37], [0.22, 5.59, 31.75], [6.18, 5.59, 31.26], [4.09, 3.9, 30.92], [7.91, 7.28, 30.07], [1.49, 5.59, 29.41], [5.3, 5.59, 28.76], [3.27, 7.28, 28.28], [0.18, 3.9, 27.71], [7.17, 5.6, 27.19], [1.96, 5.59, 26.54], [4.51, 3.89, 25.82], [8.33, 7.26, 25.18], [6.3, 5.58, 24.65], [3.23, 5.58, 24.06], [1.2, 3.88, 23.6], [5.04, 7.27, 22.92], [7.57, 5.59, 22.27], [2.4, 5.56, 21.45], [0.33, 7.27, 21.1], [6.32, 3.87, 20.56], [4.39, 5.55, 19.95], [8.07, 5.55, 19.49], [7.46, 7.28, 32.88], [2.12, 10.67, 32.37], [0.22, 8.98, 31.75], [6.18, 8.98, 31.26], [4.09, 7.28, 30.92], [7.91, 10.67, 30.07], [1.49, 8.98, 29.41], [5.3, 8.97, 28.76], [3.27, 10.67, 28.28], [0.18, 7.28, 27.71], [7.17, 8.98, 27.19], [1.96, 8.98, 26.54], [4.51, 7.28, 25.82], [8.33, 10.64, 25.18], [6.3, 8.97, 24.65], [3.23, 8.97, 24.07], [1.2, 7.27, 23.6], [5.04, 10.66, 22.92], [7.56, 8.97, 22.26], [2.4, 8.97, 21.47], [0.34, 10.67, 21.1], [6.29, 7.27, 20.5], [4.35, 8.97, 19.95], [8.11, 8.97, 19.49], [7.46, 10.67, 32.88], [2.12, 0.51, 32.37], [0.22, 12.36, 31.75], [6.18, 12.36, 31.26], [4.09, 10.67, 30.92], [7.91, 0.51, 30.07], [1.49, 12.36, 29.41], [5.3, 12.36, 28.76], [3.27, 0.51, 28.28], [0.18, 10.67, 27.71], [7.17, 12.37, 27.19], [1.96, 12.36, 26.54], [4.51, 10.66, 25.82], [8.33, 0.48, 25.18], [6.3, 12.36, 24.65], [3.23, 12.36, 24.06], [1.2, 10.66, 23.6], [5.03, 0.5, 22.93], [7.58, 12.34, 22.28], [2.41, 12.38, 21.45], [0.33, 0.5, 21.14], [6.3, 10.67, 20.51], [4.4, 12.39, 19.94], [8.08, 12.38, 19.49]], "largest_force_eV_per_A": 0.064}, "notes_on_the_results": {"warnings": ["NdSb has few states at its Fermi level, which its faces, strain or doping can therefore move, and it's calculated without spin–orbit coupling.", "NbAs₂ has few states at its Fermi level, which its faces, strain or doping can therefore move, and it's calculated without spin–orbit coupling."]}, "run_times": ["structure search with the learned potential PET-MAD and D3 (144 atoms): 218 s on 16 vCPUs (AMD EPYC).", "r²SCAN+rVV10 relaxation of a slab in our DFT code, 3 runs (48 to 144 atoms): 57 to 896 s each on 16 vCPUs (AMD EPYC).", "r²SCAN+rVV10 single point of a slab in our DFT code (144 atoms): 477 s on 60 vCPUs (Intel Xeon).", "r²SCAN+rVV10 single point of a slab in our DFT code, 2 runs (48 to 96 atoms): 54 to 354 s each on 16 vCPUs (AMD EPYC)."]}